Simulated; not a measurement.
{"material": "amorphous SiO₂/largely crystalline HfO₂ with an oxide layer of 75% Ra and 25% Ta", "family": "dipole layers between amorphous silica and largely crystalline hafnia", "design": {"dopant": "Ra", "codopant": "Ta", "share": 25}, "added_cations_1e14_per_cm2": {"Ra": 5.44, "Ta": 1.81}, "method": "Learned potentials made this structure. NEP89 quenched the two films, and PET-MAD relaxed them, and then, with every mass set to 25 u, melted the middle of the stack at 5000 K, held it at 3200 K for 4.5 ps, cooled it to 1400 K in 9 ps and then to 100 K, and relaxed it. r²SCAN at 500 eV (PAW, Γ point, dipole correction) then relaxed it for up to 12 steps, towards 0.12 eV/Å. Atoms tagged 0 stayed where the potentials put them, and those tagged 2 moved as one body. The undoped stacks' and crystalline oxides' values were calculated beforehand in the DFT code, with the same PAW files. A threshold shift is the vacuum step of a blank, which is the same stack with a layer of HfO₂, less this stack's.", "check_against_measurements": "This method missed its check: for six elements, differences between mean shifts were 0.32 V off, where 0.25 was allowed and predicting no change gives 0.44. That supports a large change's direction, and not its size. The other quantities are unchecked. No measured shift was compared for Ra.", "limits": "There is no silicon channel, gate metal or fixed charge, and the layer was put at the interface by hand. The potentials have no explicit long-range electrostatics. PET-MAD's energies favour large dipoles more than r²SCAN's do, so it probably exaggerates differences between layers. The slab's free faces can set its gap. The melt's height is fixed by an assumed volume for each oxide, which the added thickness mostly repeats.", "note": "This is one small glass. Its step scatters from glass to glass by 0.6 to 1.2 V, depending on the layer, so only the mean of many is a prediction. A state's shares are as the DFT code divides it among the atoms, and another division would give other shares.", "zero_of_the_shifts": "The blank only adds HfO₂ to HfO₂, which should shift nothing, yet its vacuum step lies 0.26 ± 0.05 V from that of the stack with no layer, for an unknown cause. So the zero of these shifts is unsure by about that much, and those from the blank were mostly more negative than the measured ones.", "threshold_shift_of_all_cells_V": {"mean": -0.951, "standard_error": 0.089, "cells": 128, "mean_from_the_stack_with_no_layer": -0.686}, "r2SCAN": {"vacuum_step_hafnia_less_silica_eV": -1.488, "slab_gap_eV": 3.678, "highest_filled_state_shares": {"Si": 0.01, "O": 0.95, "Hf": 0.01, "Ta": 0.0, "Ra": 0.03}, "lowest_empty_state_shares": {"Si": 0.0, "O": 0.39, "Hf": 0.61, "Ta": 0.0, "Ra": 0.0}, "threshold_shift_V": 0.526, "largest_force_left_eV_per_angstrom": 0.092, "dopants": {"Ra": {"effective_coordination_number": 5.59, "oxygen_bond_angstrom": 2.776, "share_of_its_oxygens_on_Si": 0.4, "share_of_its_oxygens_on_Hf": 0.63}, "Ta": {"effective_coordination_number": 4.18, "oxygen_bond_angstrom": 1.884, "share_of_its_oxygens_on_Si": 0.44, "share_of_its_oxygens_on_Hf": 0.33}}, "Si_O_Si_bridges": 42, "oxygens_on_one_Si": 12, "O_O_bonds": 0}, "structure_from_the_learned_potentials": {"cell_angstrom": [10.5, 10.5, 30.0], "elements": "Si O Si O O Si Si O Si O O O O Si O Si O O O O Si O Si O O Si Si Si O O O O Si O O Si O O O Si O O O Si O Si O O O O O O O Si Si O O O O O O O Si Si Si O Si O O Si O O Hf Hf Hf Hf Hf O O O Hf Hf O Hf Hf O O O O O O Hf O O O O O O Hf Hf O Hf O O O O O O Hf O O O Hf O Hf O Hf Hf O O O O O Hf O Hf O O O O O Hf Hf O Hf Hf O O O O O O O O Ta Ra O O O O Ra Ra O Ra O O Ta O O O O Ra Ra", "tags": "1111001010010000000001011110000101010010101000101011001100011111111100112221222221112211211212121111121211121212221211212212121212211221211121221111111111111111111", "positions_angstrom": [[7.064, 4.779, 9.035], [6.663, 5.786, 12.08], [1.792, 2.258, 13.264], [9.108, 6.714, 11.676], [0.617, 8.298, 5.723], [5.634, 7.336, 8.403], [2.757, 2.823, 15.892], [6.863, 6.361, 8.853], [9.415, 7.646, 10.341], [8.092, 10.269, 7.799], [0.619, 5.64, 5.858], [5.036, 8.017, 9.74], [3.835, 1.949, 5.232], [0.667, 4.243, 6.689], [4.625, 6.351, 7.577], [8.202, 0.136, 6.204], [4.425, 3.103, 7.474], [7.179, 9.641, 5.393], [0.771, 4.534, 8.287], [8.822, 2.155, 8.433], [4.677, 1.736, 8.312], [5.542, 3.088, 12.511], [8.435, 2.931, 7.066], [2.653, 8.872, 9.274], [6.273, 9.314, 11.897], [2.358, 6.391, 11.727], [2.889, 1.056, 10.664], [1.352, 7.004, 6.319], [7.817, 1.752, 6.082], [5.42, 7.312, 5.231], [9.778, 3.491, 6.366], [0.188, 8.68, 10.262], [3.579, 0.453, 5.875], [8.703, 9.388, 12.484], [2.006, 3.444, 6.256], [3.765, 8.729, 10.434], [9.753, 10.49, 5.724], [1.272, 7.04, 7.952], [3.257, 7.756, 11.597], [5.799, 8.831, 5.797], [3.82, 10.251, 11.097], [2.869, 7.014, 5.77], [2.708, 2.088, 11.902], [7.788, 0.97, 8.847], [6.238, 1.427, 8.636], [0.658, 9.84, 6.22], [8.131, 4.563, 10.268], [2.009, 0.063, 5.666], [9.724, 6.482, 9.257], [0.725, 9.852, 7.829], [7.892, 0.548, 10.412], [8.079, 8.503, 10.086], [3.978, 0.544, 7.453], [3.627, 3.347, 6.078], [9.858, 3.86, 13.878], [1.475, 0.511, 10.09], [5.976, 8.555, 7.39], [4.214, 4.76, 5.479], [7.401, 4.099, 7.589], [1.456, 6.52, 12.982], [2.678, 3.247, 14.297], [3.818, 1.904, 9.668], [8.245, 5.344, 11.702], [0.742, 5.969, 9.013], [7.727, 9.638, 11.225], [5.661, 4.245, 9.754], [1.196, 9.574, 9.336], [8.697, 4.326, 12.846], [4.566, 9.791, 5.315], [4.319, 6.324, 5.975], [0.478, 3.146, 12.935], [1.641, 5.96, 10.335], [6.848, 4.39, 23.237], [9.435, 2.637, 24.336], [4.184, 9.639, 24.328], [2.212, 4.372, 18.969], [9.437, 9.637, 24.333], [8.288, 0.89, 24.761], [5.438, 6.138, 22.753], [2.717, 6.139, 22.948], [1.601, 4.39, 23.24], [5.201, 6.289, 20.606], [9.356, 4.734, 17.073], [10.452, 2.476, 20.601], [9.434, 6.136, 24.335], [5.479, 4.393, 24.712], [9.514, 8.173, 20.465], [0.747, 2.864, 18.746], [0.228, 7.892, 24.702], [1.097, 6.194, 18.884], [6.096, 2.077, 18.878], [1.601, 7.89, 23.232], [1.467, 7.794, 21.109], [8.287, 4.39, 24.764], [3.498, 3.097, 19.719], [0.228, 4.385, 24.709], [8.396, 7.341, 17.425], [1.373, 9.322, 18.963], [2.582, 7.692, 19.062], [10.03, 2.853, 16.895], [6.731, 0.934, 21.137], [6.85, 7.885, 23.233], [8.122, 6.974, 14.703], [2.714, 2.642, 22.952], [6.168, 6.62, 18.898], [10.343, 5.139, 14.749], [8.655, 2.893, 19.889], [0.19, 2.632, 22.754], [5.152, 2.438, 20.617], [7.969, 6.136, 22.942], [6.644, 7.816, 21.134], [5.435, 2.648, 22.752], [6.851, 0.89, 23.234], [2.714, 9.641, 22.94], [0.407, 9.647, 20.648], [5.477, 0.891, 24.701], [6.839, 8.188, 13.567], [5.575, 9.676, 20.685], [8.288, 7.883, 24.761], [5.95, 4.404, 20.831], [7.963, 2.642, 22.947], [3.038, 7.894, 24.759], [1.354, 0.96, 21.102], [4.185, 2.641, 24.338], [4.238, 0.598, 20.472], [1.598, 0.89, 23.234], [7.015, 9.617, 19.16], [3.038, 0.888, 24.759], [6.969, 9.744, 14.717], [0.186, 9.641, 22.748], [5.478, 7.89, 24.705], [7.942, 7.575, 19.377], [7.866, 1.119, 19.24], [3.037, 4.393, 24.769], [4.186, 6.14, 24.338], [0.016, 6.264, 20.624], [5.437, 9.636, 22.745], [3.541, 5.816, 19.578], [5.184, 7.677, 14.401], [0.258, 7.663, 15.838], [0.193, 6.135, 22.755], [9.539, 0.541, 20.207], [0.228, 0.885, 24.708], [7.96, 9.637, 22.951], [9.416, 6.456, 15.948], [2.839, 0.799, 18.274], [1.31, 2.123, 16.269], [2.773, 4.112, 16.959], [8.761, 1.461, 17.449], [1.025, 4.378, 20.917], [9.928, 10.117, 14.593], [5.848, 8.66, 16.782], [9.361, 2.747, 14.964], [2.677, 6.496, 15.139], [8.747, 5.816, 19.903], [3.988, 1.814, 16.081], [5.264, 4.561, 11.578], [3.345, 8.102, 17.344], [4.206, 8.253, 20.199], [3.562, 5.222, 11.922], [1.62, 0.799, 13.841], [6.917, 4.351, 17.999], [4.933, 0.781, 13.624]]}, "structure_after_r2SCAN": {"cell_angstrom": [10.5, 10.5, 30.0], "elements": "Si O Si O O Si Si O Si O O O O Si O Si O O O O Si O Si O O Si Si Si O O O O Si O O Si O O O Si O O O Si O Si O O O O O O O Si Si O O O O O O O Si Si Si O Si O O Si O O Hf Hf Hf Hf Hf O O O Hf Hf O Hf Hf O O O O O O Hf O O O O O O Hf Hf O Hf O O O O O O Hf O O O Hf O Hf O Hf Hf O O O O O Hf O Hf O O O O O Hf Hf O Hf Hf O O O O O O O O Ta Ra O O O O Ra Ra O Ra O O Ta O O O O Ra Ra", "tags": "1111001010010000000001011110000101010010101000101011001100011111111100112221222221112211211212121111121211121212221211212212121212211221211121221111111111111111111", "positions_angstrom": [[7.071, 4.775, 9.048], [6.748, 5.68, 12.102], [1.848, 2.032, 13.264], [9.146, 6.636, 11.695], [0.617, 8.298, 5.723], [5.634, 7.336, 8.403], [2.669, 2.369, 15.97], [6.863, 6.361, 8.853], [9.442, 7.62, 10.381], [8.092, 10.269, 7.799], [0.619, 5.64, 5.858], [5.046, 8.01, 9.736], [3.835, 1.949, 5.232], [0.667, 4.243, 6.689], [4.625, 6.351, 7.577], [8.202, 0.136, 6.204], [4.425, 3.103, 7.474], [7.179, 9.641, 5.393], [0.771, 4.534, 8.287], [8.822, 2.155, 8.433], [4.677, 1.736, 8.312], [5.557, 3.042, 12.542], [8.435, 2.931, 7.066], [2.668, 8.859, 9.252], [6.337, 9.212, 11.952], [2.392, 6.373, 11.745], [2.939, 1.031, 10.676], [1.352, 7.004, 6.319], [7.817, 1.752, 6.082], [5.42, 7.312, 5.231], [9.778, 3.491, 6.366], [0.21, 8.665, 10.258], [3.579, 0.453, 5.875], [8.811, 9.32, 12.408], [2.006, 3.444, 6.256], [3.771, 8.715, 10.424], [9.753, 10.49, 5.724], [1.272, 7.04, 7.952], [3.254, 7.75, 11.579], [5.799, 8.831, 5.797], [3.882, 10.23, 11.069], [2.869, 7.014, 5.77], [2.795, 2.05, 11.918], [7.788, 0.97, 8.847], [6.238, 1.427, 8.636], [0.658, 9.84, 6.22], [8.183, 4.533, 10.23], [2.009, 0.063, 5.666], [9.762, 6.463, 9.289], [0.725, 9.852, 7.829], [7.876, 0.485, 10.393], [8.093, 8.438, 10.076], [3.978, 0.544, 7.453], [3.627, 3.347, 6.078], [9.88, 3.59, 13.86], [1.518, 0.492, 10.1], [5.976, 8.555, 7.39], [4.214, 4.76, 5.479], [7.401, 4.099, 7.589], [1.459, 6.498, 12.979], [2.629, 2.963, 14.428], [3.824, 1.906, 9.66], [8.319, 5.238, 11.704], [0.775, 5.963, 9.029], [7.755, 9.569, 11.232], [5.695, 4.221, 9.782], [1.213, 9.566, 9.338], [8.779, 4.157, 12.79], [4.566, 9.791, 5.315], [4.319, 6.324, 5.975], [0.514, 2.888, 12.932], [1.704, 5.935, 10.329], [6.742, 3.828, 23.356], [9.329, 2.074, 24.454], [4.079, 9.077, 24.447], [2.145, 3.836, 19.076], [9.332, 9.074, 24.452], [8.182, 0.328, 24.88], [5.333, 5.575, 22.871], [2.611, 5.576, 23.067], [1.495, 3.827, 23.358], [5.162, 5.735, 20.701], [9.432, 4.339, 17.074], [10.431, 1.913, 20.673], [9.328, 5.573, 24.454], [5.373, 3.83, 24.83], [9.468, 7.642, 20.537], [0.627, 2.399, 18.805], [0.123, 7.329, 24.82], [1.051, 5.656, 19.018], [6.046, 1.588, 19.009], [1.496, 7.328, 23.35], [1.388, 7.232, 21.254], [8.181, 3.827, 24.882], [3.407, 2.539, 19.838], [0.122, 3.823, 24.828], [8.354, 6.854, 17.511], [1.426, 8.771, 19.109], [2.579, 7.122, 19.16], [10.0, 2.453, 16.867], [6.688, 0.36, 21.259], [6.744, 7.322, 23.352], [8.274, 6.792, 14.72], [2.608, 2.079, 23.07], [6.121, 6.09, 19.011], [10.396, 4.846, 14.745], [8.568, 2.285, 20.236], [0.084, 2.069, 22.872], [5.079, 1.905, 20.704], [7.863, 5.573, 23.06], [6.608, 7.274, 21.259], [5.33, 2.085, 22.871], [6.746, 0.327, 23.352], [2.608, 9.078, 23.059], [0.382, 9.091, 20.729], [5.372, 0.329, 24.819], [6.913, 7.944, 13.566], [5.516, 9.122, 20.785], [8.182, 7.32, 24.88], [5.918, 3.852, 20.998], [7.858, 2.079, 23.066], [2.932, 7.331, 24.877], [1.274, 0.396, 21.253], [4.079, 2.079, 24.457], [4.204, 0.042, 20.548], [1.493, 0.327, 23.353], [6.938, 9.101, 19.235], [2.932, 0.326, 24.878], [6.976, 9.417, 14.78], [0.081, 9.078, 22.866], [5.373, 7.328, 24.823], [7.881, 7.073, 19.451], [7.813, 0.611, 19.35], [2.932, 3.83, 24.887], [4.081, 5.578, 24.456], [-0.045, 5.725, 20.726], [5.331, 9.073, 22.864], [3.485, 5.24, 19.747], [5.301, 7.241, 14.321], [0.333, 7.255, 16.054], [0.088, 5.572, 22.873], [9.611, -0.032, 20.02], [0.122, 0.322, 24.826], [7.855, 9.074, 23.07], [9.451, 6.111, 16.011], [2.813, 0.276, 18.325], [1.241, 1.596, 16.28], [2.631, 3.623, 17.072], [8.599, 1.28, 17.574], [0.952, 3.819, 21.046], [10.159, 9.692, 14.526], [5.834, 8.085, 16.769], [9.35, 2.46, 14.914], [2.671, 5.973, 15.131], [8.689, 5.298, 19.983], [3.924, 1.401, 16.129], [5.293, 4.514, 11.618], [3.358, 7.436, 17.451], [4.16, 7.679, 20.347], [3.602, 5.224, 11.98], [1.756, 0.518, 13.701], [7.055, 3.838, 18.188], [5.038, 0.614, 13.682]]}, "run_times": ["melt and quench of 2 cells with the learned potential PET-MAD, 64 runs (163 atoms): 2,093 to 5,482 s each on 4 vCPUs (AMD EPYC, Intel Xeon).", "r²SCAN relaxation, 128 runs (163 atoms): 359 to 2,235 s each on 16 vCPUs (AMD EPYC, Intel Xeon).", "HSE06 single point, 4 runs (163 atoms): 521 to 1,198 s each on 16 vCPUs (AMD EPYC, Intel Xeon)."]}